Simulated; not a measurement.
{"formula": "SrBiPtO6", "space_group": "P312", "property": "plasma frequency and Fermi velocity", "method": {"name": "r²SCAN", "program": "The DFT code and BoltzTraP2 26.3.1", "known_error": "In our tests on 28 metals, its plasma frequencies missed the measured ones by 13% in the median and were mostly too high, most of all in the magnets Fe and FeSn, at 1.7 and 2.6 times the measured."}, "notes": ["BoltzTraP2 interpolated the bands from 489 irreducible k-points. The sums over the Fermi surface are at 300 K, without spin–orbit coupling. The plasma frequency is Drude's, unscreened. All electrons are taken to have one mean free path λ, which isn't calculated. Correlations that make electrons heavier are left out.", "These are the figures of the magnetic order that is given, and can change much with that order.", "The remaining notes are on the crystal's structure and ground state.", "Without a U, r²SCAN can turn an insulating oxide or halide with moments into a metal.", "The magnetic orders were compared without spin–orbit coupling, which is strong on Pt, and can change which is lowest.", "r²SCAN can give a metal moments that are too large, or that the real one lacks, and can choose the wrong order."], "caution": "The crystal's structure or ground state is in some doubt; see the notes after the results.", "structure": {"cell": {"a": 5.427, "c": 5.317}, "sites": [["Sr", "1a", 0, 0, 0], ["Bi", "1d", "1/3", "2/3", 0.5], ["Pt", "1f", "2/3", "1/3", 0.5], ["O", "6l", 0.3767, 0.0229, 0.7074]], "relaxed_in": "r²SCAN", "starting_structure": "a calculated one from the Alexandria database"}, "values": {"plasma_frequency_eV": 1.29, "rms_fermi_velocity_1e5_m_per_s": 1.49, "resistivity_times_mean_free_path_1e-16_ohm_m2": 46.5, "lowest_plasma_frequency_eV": 0.88, "highest_plasma_frequency_eV": 1.46, "resistivity_times_mean_free_path_along_best_axis_1e-16_ohm_m2": 38.1, "resistivity_times_mean_free_path_along_worst_axis_1e-16_ohm_m2": 83.5, "spin_polarisation_of_current_percent": -100}, "ground_state": {"method": "r²SCAN", "program": "dft", "energy_above_hull_meV_per_atom": 53, "magnetic_order": "ferromagnetic"}, "notes_on_the_results": {"notes": ["The plasma frequency is 1.46 eV in the ab plane and 0.88 along c, with a root mean square of 1.29.", "The resistivity times λ is 38.1 × 10⁻¹⁶ Ω m² in the ab plane and 83.5 along c, with a harmonic mean of 46.5.", "The mean plasma frequency is 0.02 eV for the majority spin and 1.29 eV for the minority spin, which add in squares. In these sums the two spins have 0.00 and 0.43 states per eV and atom. With one relaxation time, the current's spin polarisation is 100%, in favour of the minority spin.", "The remaining notes are on the crystal's structure and ground state.", "The Pt ions lie on a symmetry axis and, by a rough count from the net moment, may have their d level partly filled. Uniform strains that split it led to no clearly lower state, but no run started from a Jahn–Teller distortion that alternates from ion to ion. So r²SCAN could have missed a gap that needs such a distortion, or an order of the orbitals or charges.", "Spin–orbit coupling takes the ground state's density of states at the Fermi level from 0.43 to 0.57 per eV per atom."]}, "run_times": {"this_property": ["r²SCAN single point with band energies, 5 runs (9 atoms, 768 k-points, spin-polarised): from 21 s (bands at 88 k-points) to 35 s (bands at 489 k-points) on 16 vCPUs (AMD EPYC), summing to 2.4 min.", "BoltzTraP2, band interpolation and Boltzmann transport, 3 runs (9 atoms): from 4 s (5 bands, 489 irreducible k-points) to 5 s (6 bands, 205 irreducible k-points) on 4 vCPUs, summing to 14 s.", "Together these used 40 vCPU-minutes."]}}